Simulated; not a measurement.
{"step": "AlH(CH3)2* → Al(CH3)2* + H*", "covered_by": "I*, 10 in the cell, or 7.3 a nm²", "face": "γ-TiAl(110)", "about": "Part of a network of reactions for the thermal atomic layer deposition of TiAl on itself. The slab was cut from the crystal at rev-vdW-DF2's lattice (a = 2.808, c = 4.064 Å), and is 8.4 Å thick, with its lowest 57% of atoms held and Al outermost. Its indices are those of the usual four-atom cell, whose a is √2 times that one. In rev-vdW-DF2 it had the lowest surface energy, by only 1 to 3%, of 8 endings of 5 low-index faces that aren't polar, each in its smallest cell, at chemical potentials midway between those of the film's equilibria with its two neighbouring solids. In rev-vdW-DF2's tests of this slab with Cl, CO and an adatom, a finer k-mesh than the energies' moved an energy of adsorption by up to 0.02 eV (1.3%), a wider cell (where the site was the same) by 0.02 eV (1.4%), and more held layers by 0.09 eV (6.0%), where the percentages are of those energies' mean size. The film is taken to be this form of the crystal, though it may grow in another, or be amorphous. The clean slab has no moment in rev-vdW-DF2, but r²SCAN+rVV10 has a magnetic state that is 5 meV an atom lower, which isn't used.", "method": "Plane-wave PAW DFT in our DFT code. rev-vdW-DF2 made the structures and vibrations, from starts that learned potentials proposed, and r²SCAN+rVV10, optB88-vdW and RPBE are single points on those structures. optB88-vdW is close kin to rev-vdW-DF2, so their agreement shows little. RPBE has no dispersion, so it binds large fragments too weakly, to the slab and to each other. A star marks what is adsorbed. Energies are electronic, with no zero-point energy unless they say so. PET-MAD ran with D3 dispersion. The slab is Al48Ti36, with its lowest 48 atoms held, in a cell of 1.37 nm² by 27.5 Å, with a dipole correction. Its k-mesh is 2×2 shifted for structures and 3×3 for energies, which are extrapolated from a Gaussian smearing of 0.2 eV. Each energy had a search for lower electronic states. rev-vdW-DF2's also tested for a magnet, and the other methods have spin only where it found one. In a bond or a structure the slab's atoms are marked (s) and the layer's (l), and z is from the slab's highest atom under the layer alone. Atoms count as bonded within 1.22 times the sum of their covalent radii plus 0.1 Å, and hollows of different stacking aren't told apart. Wavenumbers are with the slab held still, so by the reduced mass the stretch of a bond to one of its atoms is too low, by up to about half where that atom is much the lighter. The layer is held still too, so the stretch of a heavy atom's bond to one of its light atoms can be several times too low. The layer's copies are spectators, and whatever the equation names is added to them. Every structure has that same count, which stay whole on the slab but are arranged anew, and its energy is taken against the layer alone, as its own search arranged it, which needn't be the lowest way. What is added can squeeze the spectators into the rest of a small cell, which can cost more than on a wide face at this coverage. Only a metal atom that is added, bare or in a complex, may bond to spectators, and not if one of its ligands is their like. Any other bond to one counts as another species, and so as another step. Whether such a layer would form, or last at a process's temperature, isn't tested here. Each reactant and product is at its lowest found, in a cell of its own with the whole layer. But AlH(CH3)2* was sought by landing the free molecule, so a lower form may lie behind a barrier. A path may pass through such a form, and the values still count from the given one.", "the_layer_alone_in_rev-vdW-DF2": {"copies_by_their_bonds": {"I to 1 Al": 4, "I to 2 Al": 4, "I to 1 Al and 2 Ti": 1, "I to 2 Al and 2 Ti": 1}, "it_rebuilds_the_face": "It moves atoms of the slab by up to about 1.8 Å."}, "search": "The learned potential PET-MAD began 18 scans and 40 guesses with the bonds half made, tried tops in 96 further arrangements of the spectators, and refined the lowest. DFT tried 2 of its lowest paths, and a lower one may exist. Moves between sites, of the spectators too, are taken to be faster than the step.", "known_errors": ["Against 15 barriers of small molecules on Ru, Rh, Ir and NiAl, derived from measurements (three are those of functionals that match molecular beams, one of them RPBE), the mean absolute error was 0.41 eV (46% of the mean size) in rev-vdW-DF2, 0.50 (55%) in r²SCAN+rVV10, 0.35 (39%) in optB88-vdW and 0.16 (18%) in RPBE. On average rev-vdW-DF2 put the 7 from the gas 0.56 eV (77%) too low, the 5 splittings on the surface 0.29 eV (31%) too low and the 3 recombinations 0.28 eV (22%) too high. In rev-vdW-DF2, 29 differences between them of over 0.2 eV (0.87 on average) were 58% off, and 86% had the right sign. So rev-vdW-DF2 missed our pass mark (0.2 eV and 25%, with differences under 50% off and 85% right in sign). RPBE met it. Trends between faces are barely tested. No measured case had a halogen, a precursor or a large ligand, or was on Mo or a silicide.", "In all 26 whole reactions that were checked against tabulated enthalpies (of metal halides, carbonyls and RuO₄), all four methods put the way from the gaseous precursor to the film too far uphill, by a mean 1.6 to 1.9 eV a molecule (47% to 57% of the mean size). Their spread doesn't show this error, and how it's shared among the steps is unknown.", "That check is of clean faces. Among spectators only two values were checked, water's binding among O on Ru and CO's barrier to burning among O on Rh (with 0.44 of a layer, against the measured 0.5), and the mean absolute error was 0.18 eV (20% of the mean size) in rev-vdW-DF2, 0.33 (37%) in r²SCAN+rVV10, 0.18 (21%) in optB88-vdW and 0.27 (30%) in RPBE. These are too few for a pass.", "A lower arrangement may exist. A fragment that is no step's reactant has seldom had such a start.", "Of 161 random states and tops on covered faces, a search twice as long from another seed found one lower by over 0.1 eV for 29 (18%), by 1.12 eV at most, and only a higher one for 25. It found one for 1 of the 2 that had none.", "In 14 random cases with no spin in the narrower cells, VASP's r²SCAN+rVV10 gave the saddles' heights over their two ends within 0.008 eV of this program's on average (1.0% of their mean size), and 0.04 eV at worst."], "outcome": "The top is a saddle that was converged on DFT's forces, with a negative curvature along its mode. DFT relaxations from its two sides gave the structures before and after it. Those could stop at 0.05 eV/Å, so either may be a shelf and no true minimum.", "top_above_the_reactants_eV": {"covered": {"rev-vdW-DF2": 0.39, "r²SCAN+rVV10": 0.33, "optB88-vdW": 0.39, "RPBE": 0.33, "range": "0.06 eV, 17% of their mean size (0.06 eV without RPBE)"}, "clean": {"rev-vdW-DF2": 0.04, "r²SCAN+rVV10": 0.02, "optB88-vdW": 0.04, "RPBE": 0.04}}, "top_above_the_free_molecule_eV": {"covered": {"rev-vdW-DF2": -0.68, "r²SCAN+rVV10": -0.81, "optB88-vdW": -0.75, "RPBE": 0.2, "range": "1.01 eV, 166% of their mean size (0.13 eV without RPBE)", "signs": "differ, but only by RPBE's"}, "clean": {"rev-vdW-DF2": -1.55, "r²SCAN+rVV10": -1.79, "optB88-vdW": -1.45, "RPBE": -0.81}}, "top_above_the_products_eV": {"covered": {"r²SCAN+rVV10": 1.34, "optB88-vdW": 1.11, "RPBE": 1.23}, "clean": {"rev-vdW-DF2": 0.25, "r²SCAN+rVV10": 0.22, "optB88-vdW": 0.28, "RPBE": 0.29}}, "reaction_energy_eV": {"covered": {"r²SCAN+rVV10": -1.01, "optB88-vdW": -0.72, "RPBE": -0.9, "signs": "agree"}, "clean": {"rev-vdW-DF2": -0.22, "r²SCAN+rVV10": -0.19, "optB88-vdW": -0.24, "RPBE": -0.26}}, "rise_of_the_top_from_the_clean_face_eV": {"rev-vdW-DF2": 0.87, "r²SCAN+rVV10": 0.98, "optB88-vdW": 0.71, "RPBE": 1.01, "range": "0.30 eV, 34% of their mean size (0.27 eV without RPBE)", "signs": "agree"}, "rates": {"about": "By transition-state theory, at kT/h over the highest in free energy of the top and the two sides, with no tunnelling, diffusion or count of equivalent paths. Where two fragments meet, a constant is per site, and is to be multiplied by both coverages. The adsorbate's atoms vibrate harmonically on a rigid slab, with imaginary modes and those under 50 cm⁻¹ raised to that, which understates the entropy of what is loosely bound. They leave out the layer's own vibrations and the entropy of its arrangements.", "°C": [200, 300, 400], "forward": {"rev-vdW-DF2_zero_point_change_to_the_top_eV": -0.02, "rev-vdW-DF2_prefactor_over_the_top_at_300_°C_per_s": "2.5e+12", "log10_rate_constant_per_s": {"rev-vdW-DF2": [8.4, 9.1, 9.6], "r²SCAN+rVV10": [9.1, 9.7, 10.1], "optB88-vdW": [8.4, 9.1, 9.6], "RPBE": [9.0, 9.6, 10.0], "range": [0.7, 0.6, 0.5], "range_without_RPBE": [0.7, 0.6, 0.5]}}, "backward": {"rev-vdW-DF2_zero_point_change_to_the_top_eV": -0.02, "rev-vdW-DF2_prefactor_over_the_top_at_300_°C_per_s": "8.2e+11", "log10_rate_constant_per_s": {"rev-vdW-DF2": [-1.8, 0.6, 2.3], "r²SCAN+rVV10": [-2.2, 0.3, 2.0], "optB88-vdW": [0.3, 2.3, 3.8], "RPBE": [-1.1, 1.2, 2.8], "range": [2.5, 2.0, 1.8], "range_without_RPBE": [2.5, 2.0, 1.8]}}, "from_the_gas": {"about": "Of an ideal gas that is trapped at every collision, and then either leaves or takes this step, on 15 sites a nm². It assumes a free way to where the path begins, which may be a ready hole in the layer, so the real chance may be orders of magnitude lower.", "collisions_per_site_and_s_at_10_Pa": [11000.0, 9600.0, 8900.0], "log10_chance_per_collision_if_the_way_in_is_free": {"rev-vdW-DF2": [-0.1, -0.7, -1.4], "r²SCAN+rVV10": [0.0, -0.1, -0.5], "optB88-vdW": [0.0, -0.3, -0.9], "RPBE": [-8.9, -8.3, -7.9], "range": [8.9, 8.2, 7.4], "range_without_RPBE": [0.1, 0.6, 0.9]}}}, "in_rev-vdW-DF2": {"apart": {"AlH(CH3)2*": "H to 1 Al; Al to a spectator's I", "Al(CH3)2*": "it lies clear of the slab; Al to a spectator's I (×2)", "H*": "H to 1 Al and 2 Ti"}, "along_the_path": {"before": {"eV_against_the_top_on_the_structures_mesh": -0.37, "parting_Al1–H10_Å": 1.76, "bonded": "H to 1 Al; Al to a spectator's I"}, "top": {"eV_against_the_top_on_the_structures_mesh": 0.0, "parting_Al1–H10_Å": 2.06, "bonded": "H to 1 Al; Al to a spectator's I (×2)"}, "after": {"eV_against_the_top_on_the_structures_mesh": -0.09, "parting_Al1–H10_Å": 2.95, "bonded": "H to 1 Al; Al to a spectator's I (×2)"}}, "at_the_top": {"bonds_to_the_slab_Å": {"H10–Al(s)": [1.64]}, "own_bonds_Å": {"Al1–C2": 1.97, "Al1–C6": 1.98}, "bader_charge_e": -0.01, "bader_charges_e": {"Al1": 2.16, "C2": -0.69, "C6": -0.69}, "work_function_eV": {"the_layer_alone": 4.92, "with_it": 5.0}, "wavenumbers_cm-1": "25i 109 119 130 133 171 186 195 217 556 579 592 607 660 664 683 721 1163 1173 1386 1394 1398 1405 1584 2915 2918 2985 2989 3016 3045", "to_the_nearest_spectators_Å": ["Al1–I(l) 2.71", "Al1–I(l) 2.92", "H10–I(l) 2.94"], "structure_Å": "Al1 0.00 0.00 2.97; C2 1.62 0.92 3.61; H3 2.24 0.14 4.08; H4 1.34 1.64 4.40; H5 2.24 1.45 2.87; C6 -1.07 -0.78 4.44; H7 -1.82 -1.51 4.10; H8 -0.38 -1.29 5.14; H9 -1.59 0.00 5.01; H10 0.39 0.66 1.07; Al(s) 0.17 0.84 -0.55; I(l) 0.72 -2.32 1.75; I(l) -2.57 0.75 1.80; I(l) 3.17 0.62 0.10"}}, "notes": ["AlH(CH3)2* is bound differently on the clean face (Al to 2 Al and 2 Ti; C to 1 Al; H to 1 Al and 1 Ti), so the two faces' values are of unlike states.", "Al(CH3)2* is bound differently on the clean face (Al to 4 Al and 1 Ti), so the two faces' values are of unlike states.", "The two faces' tops are bound in unlike ways, so their difference includes a change of path."], "doubts": ["The barrier to getting through the layer from the gas has no estimate here, and may be what limits this step.", "Some of these results are doubtful; see the notes after them."], "notes_on_the_results": {"doubts": ["AlH(CH3)2*, with the layer, moves an atom of the slab by about 1.78 Å, so it doesn't simply lie on the face as that was cut.", "In rev-vdW-DF2 2 of 7 starts of AlH(CH3)2* didn't stay as they were. The lowest of those moved an atom of the surface by 2.4 Å, 0.14 eV above the given state.", "Al(CH3)2*, with the layer, moves an atom of the slab by about 1.47 Å, so it doesn't simply lie on the face as that was cut.", "In rev-vdW-DF2 2 of 5 starts of Al(CH3)2* didn't stay as they were. The lowest of those moved an atom of the surface by 2.5 Å, 0.65 eV below the given state, which may be short-lived.", "In rev-vdW-DF2 5 of 7 starts of Al(CH3)2* on the clean face didn't stay as they were. The lowest of those became Al(CH3)* + CH3*, 0.29 eV below the given state, which may be short-lived.", "H*, with the layer, moves an atom of the slab by about 2.08 Å, so it doesn't simply lie on the face as that was cut.", "In rev-vdW-DF2 3 of 5 starts of H* didn't stay as they were. The lowest of those moved an atom of the surface by 2.4 Å, 0.07 eV below the given state, which may be short-lived.", "The top, with the layer, moves an atom of the slab by about 1.46 Å, so it doesn't simply lie on the face as that was cut.", "The top is taken against the reactant's rearranged layer too.", "In rev-vdW-DF2 the minimum just after the top is shallow, and lies about 1.22 eV above the products' own states. The way on from there wasn't followed, so the barrier may be too low."]}, "run_times": ["a search for a fragment's layers with the learned potential PET-MAD (98 atoms): 3,513 s on 16 vCPUs (AMD EPYC).", "anneals by molecular dynamics, and relaxations with a learned potential, and not DFT (94 atoms): 126 s on one shared H100.", "relaxations with a learned potential, and not DFT (94 atoms): 2 s on one shared H100.", "rev-vdW-DF2 relaxation of a slab in our DFT code, 5 runs (94 atoms): 138 to 272 s each on 16 vCPUs (AMD EPYC).", "rev-vdW-DF2 single point on a slab in our DFT code, with a search for lower electronic states, 6 runs (94 to 104 atoms): 28 to 562 s each on 16 vCPUs (AMD EPYC, Intel Xeon).", "a search for a fragment's poses with the learned potential PET-MAD (94 atoms): 965 s on 16 vCPUs (AMD EPYC).", "a search for a step's saddles with the learned potential PET-MAD, 2 runs (94 to 104 atoms): 1,310 to 2,757 s each on 16 vCPUs (AMD EPYC).", "a search for a fragment's poses among spectators with the learned potential PET-MAD (104 atoms): 2,199 s on 16 vCPUs (AMD EPYC).", "rev-vdW-DF2 search for a saddle and its ends in our DFT code, with the learned potential PET-MAD choosing the steps (104 atoms): 1,439 s on 16 vCPUs (Intel Xeon).", "r²SCAN+rVV10 single point on a slab in our DFT code, with a search for lower electronic states, 3 runs (94 to 104 atoms): 144 to 215 s each on 16 vCPUs (AMD EPYC).", "optB88-vdW single point on a slab in our DFT code, with a search for lower electronic states, 3 runs (94 to 104 atoms): 51 to 149 s each on 16 vCPUs (AMD EPYC, Intel Xeon).", "RPBE single point on a slab in our DFT code, with a search for lower electronic states, 3 runs (94 to 104 atoms): 50 to 122 s each on 16 vCPUs (AMD EPYC, Intel Xeon).", "rev-vdW-DF2 force constants of an adsorbate by finite differences in our DFT code, 2 runs (104 atoms): 546 to 565 s each on 16 vCPUs (AMD EPYC)."]}